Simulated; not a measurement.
{"formula": "ZnFeTi(PO4)3", "space_group": "R3c", "property": "electronic permittivity and Born charges", "method": {"name": "HSE06 perturbation theory, with the ions held, on the structure from r²SCAN+U (U = 2.5 eV on Fe and 1.4 eV on Ti), in its magnetic order", "program": "dft", "known_error": "In our tests of HSE06 on 15 magnetic insulators, beside four in which it gave no value or didn't finish, the electronic permittivity was typically 6% from the measured one, and no crystal's mean error was much over 10%, except in two compounds of Eu, whose values were 20 and 51% too high."}, "notes": ["The indices and the reflectance, at normal incidence, hold well below the gap and above the vibrations, and the polarisability is by Clausius and Mossotti's relation.", "Tensors have x along a and y in the plane of a and b, and a Born tensor is that of the atom at its site's listed position, with a row for each direction of the field. An element's sites are numbered in the structure's order.", "The structure's stability wasn't tested in HSE06.", "The remaining notes are on the crystal's structure and ground state.", "In our tests on oxides, the gap in r²SCAN with a U missed measured ones by 0.5 eV on average, and was about as often too wide as too narrow.", "r²SCAN+U can choose the wrong magnetic order, or give one to a crystal that really has none."], "values": {"electronic_permittivity": 3.29, "refractive_index": 1.81, "principal_refractive_indices": [1.815, 1.815, 1.815], "birefringence": 0.0, "reflectance_below_the_gap": 0.084, "electronic_polarisability_Å3_per_formula_unit": 22.4, "electronic_permittivity_tensor": [[3.29, 0, 0], [0, 3.29, 0], [0, 0, 3.29]], "born_charges_e": [{"site": "Zn", "mean": 2.6, "tensor": [[2.32, -0.17, 0], [0.17, 2.32, 0], [0, 0, 3.17]]}, {"site": "Fe", "mean": 3.94, "tensor": [[3.96, -0.14, 0], [0.14, 3.96, 0], [0, 0, 3.92]]}, {"site": "Ti", "mean": 5.51, "tensor": [[5.54, 0.25, 0], [-0.25, 5.54, 0], [0, 0, 5.43]]}, {"site": "P", "mean": 4.35, "tensor": [[4.39, 0.24, 0.37], [0.28, 4.89, 0.2], [-0.38, 0.67, 3.77]]}, {"site": "O1", "mean": -2.21, "tensor": [[-1.6, 1.04, -0.91], [0.9, -2.67, 1.48], [-0.87, 1.36, -2.36]]}, {"site": "O2", "mean": -2.21, "tensor": [[-1.44, 0.76, 0.08], [0.99, -3.32, -0.34], [0.3, -0.62, -1.86]]}, {"site": "O3", "mean": -1.91, "tensor": [[-1.42, -0.61, 0.53], [-0.56, -2.21, 0.92], [0.61, 0.84, -2.09]]}, {"site": "O4", "mean": -2.04, "tensor": [[-1.46, -0.7, 0], [-0.88, -3.03, -0.01], [-0.2, -0.26, -1.64]]}]}, "structure": {"cell": {"a": 8.553, "c": 20.529}, "sites": [["Zn", "6a", 0, 0, -0.0002], ["Fe", "6a", 0, 0, 0.1417], ["Ti", "6a", 0, 0, 0.3533], ["P", "18b", 0.0386, 0.3708, 0.4131], ["O", "18b", 0.0029, 0.1912, 0.8076], ["O", "18b", 0.0179, 0.1811, 0.4222], ["O", "18b", 0.1437, 0.4635, 0.3527], ["O", "18b", 0.1664, 0.4828, 0.7396]], "relaxed_in": "r²SCAN+U (U = 2.5 eV on Fe and 1.4 eV on Ti)", "starting_structure": "a calculated one from the Materials Project"}, "ground_state": {"method": "r²SCAN+U", "program": "dft", "energy_above_hull_meV_per_atom": 9, "magnetic_order": "antiferromagnetic"}, "run_times": {"this_property": ["HSE06 single point (36 atoms, 16 k-points, spin-polarised): 49 s on 16 vCPUs (AMD EPYC).", "HSE06 DFPT permittivity and Born charges with their ground state (36 atoms, 16 k-points, further k-points of its own for the field's response, spin-polarised): 7.3 min on 32 vCPUs (AMD EPYC).", "Together these used 4.1 vCPU-hours."]}}